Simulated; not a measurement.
{"formula": "Li2CuNbS4", "space_group": "Pmn2_1", "property": "refractive index and optical absorption", "method": {"name": "r²SCAN by independent particles, moved to HSE06's gap, without excitons, local fields, phonons or spin–orbit coupling", "program": "dft", "known_error": "In our tests on 54 crystals with direct gaps over 1.2 eV, it missed the refractive index measured below the gap by 3% on average, while Abbe numbers were about a quarter too high, and absorption near the edge was often only half the measured."}, "notes": ["The onsets share the error of HSE06's gap. In our tests on nine compounds of Cu with an early transition metal, HSE06 was usually too wide, by 0.3 eV on average, and in two such oxides of Ag it was within 0.25.", "Coordinates of k are in the reciprocal axes of the conventional cell.", "The remaining notes are on the crystal's structure and ground state.", "r²SCAN puts Cu's and Ag's filled d levels too high, so such a compound's gap is typically 0.6 to 1.1 eV too narrow, and can close."], "values": {"refractive_index_at_long_wavelengths": 2.57, "electronic_permittivity": 6.61, "refractive_index_at_589_nm": 3.02, "refractive_index_at_589_nm_by_polarisation": {"along a": 3.19, "along b": 2.66, "along c": 3.17}, "birefringence_at_long_wavelengths": 0.271, "birefringence_at_589_nm": 0.538, "abbe_number": null, "onset_of_direct_absorption_at_1_per_μm_eV": 2.46, "onset_above_band_gap_eV": 0.0, "onset_of_direct_absorption_at_10_per_μm_eV": 2.54, "direct_absorption_at_589_nm_per_μm": 0, "efficiency_of_an_ideal_solar_cell_0.5_μm_thick_by_direct_absorption_percent": 13.3}, "structure": {"cell": {"a": 7.624, "b": 6.822, "c": 6.341}, "sites": [["Li", "4b", 0.25, 0.1687, 0], ["Cu", "2a", 0, 0.3407, 0.4971], ["Nb", "2a", 0, 0.665, 0.002], ["S", "2a", 0, 0.3533, 0.1357], ["S", "2a", 0, 0.6514, 0.6424], ["S", "4b", 0.2486, 0.1768, 0.6107]], "relaxed_in": "r²SCAN", "starting_structure": "a calculated one from the Alexandria database"}, "ground_state": {"method": "r²SCAN", "program": "dft", "energy_above_hull_meV_per_atom": 35, "magnetic_order": "none"}, "notes_on_the_results": {"notes": ["Every transition is moved up by 0.77 eV, which makes the least direct gap 2.46 eV, as in HSE06. That is also its band gap, to within 0.02 eV.", "The transition across r²SCAN's least direct gap, at the zone-boundary point k = (0, 0.5, 0), is forbidden or nearly so: its Kane energy 2|p|²/m is under 0.01 eV. The first transition at that point whose mean Kane energy is 1 eV or more lies 1.88 eV higher. But absorption is strong just above that gap, so the transition across the least direct gap doesn't describe the edge.", "Some polarisation reaches 1 per μm at 2.46 eV, and at 2.54 eV all of them do, a spread of 0.08 eV. By axis, it is first reached at 2.54 eV along a, 2.50 eV along b and 2.46 eV along c.", "Up to 9 eV, the mean ε₂, smoothed by 0.1 eV, has peaks of 10 at 2.8 eV, 6.7 at 4.2 eV and 5.8 at 6.7 eV.", "The mean index rises by 1.1924 from 656 to 486 nm, for an Abbe number of 1.7, which doesn't count, since the crystal absorbs at or near those wavelengths.", "Sunlight (AM1.5G) offers 6.8 mA/cm² above the band gap of 2.45 eV, of which a film 500 nm thick on a mirror, with no reflection at its front, absorbs 6.7. With only the radiative loss of a perfect absorber with that gap, a film's efficiency would be 13.3%."]}, "run_times": {"this_property": ["HSE06 single point with band energies (16 atoms, 36 k-points, bands at 10 k-points): 59 s on 16 vCPUs (Intel Xeon).", "r²SCAN single point with independent-particle optics (16 atoms, 54 k-points, 136 bands, k·p interpolation between the k-points): 99 s on 4 vCPUs (Intel Xeon).", "r²SCAN single point with independent-particle optics (16 atoms, 54 k-points, 1 k-point for the optics, 37 empty bands): 43 s on 4 vCPUs (Intel Xeon).", "Together these used 25 vCPU-minutes."]}}